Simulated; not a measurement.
{"formula": "GdRh2B2C", "space_group": "I4/mmm", "property": "Bader charges", "method": {"name": "r²SCAN, with Bader's analysis of the density", "program": "our DFT code", "known_error": "In our tests on over 100 crystals, our DFT code's and VASP's mean charges of an element differed by 0.01 e in the median, and by about 0.3 e at most, in perchlorates, where our DFT code's match a calculation with all the electrons."}, "notes": ["A Bader charge is not an oxidation state: in a salt it's usually smaller, and in an alloy it also counts how the atoms share the space.", "Our own script averages the atoms' charges, and gives any maximum of the density on a bond between two like atoms of a non-metal or metalloid to those atoms.", "Electrons between the atoms, as in an electride, count as an atom's unless the density has a maximum there.", "The remaining notes are on the crystal's structure and ground state.", "r²SCAN can choose the wrong magnetic order in a metal."], "caution": "The crystal's structure or ground state is in some doubt; see the notes after the results.", "structure": {"cell": {"a": 3.79, "c": 10.323}, "sites": [["Gd", "2a", 0, 0, 0], ["Rh", "4d", 0, 0.5, 0.25], ["B", "4e", 0, 0, 0.3552], ["C", "2b", 0, 0, 0.5]], "relaxed_in": "r²SCAN", "starting_structure": "a calculated one from the Materials Project"}, "values": {"mean_charges_e": {"Gd": 1.8, "Rh": -0.48, "B": 0.77, "C": -2.38}, "mean_basin_volumes_Å3": {"Gd": 15.7, "Rh": 16.3, "B": 5.5, "C": 14.9}}, "ground_state": {"method": "r²SCAN", "program": "our DFT code", "energy_above_hull_meV_per_atom": 0, "magnetic_order": "ferromagnetic", "kind_of_order_is_decided_in_this_method": false}, "notes_on_the_results": {"notes": ["The remaining notes are on the crystal's structure and ground state.", "The magnetic order is undecided, since the lowest states are too close to rank with confidence."]}, "run_times": {"this_property": ["Our DFT code, r²SCAN single point with Bader charges (6 atoms, 1,176 k-points, spin-polarised): 77 s on 4 vCPUs (AMD EPYC)."]}}